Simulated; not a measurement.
{"material": "Zr₃Au on AlN(0001)", "family": "contacts to nitride semiconductors", "design": {"semiconductor": "AlN", "face": "(0001)", "contact": "Zr3Au"}, "name": "Zr₃Au on AlN(0001)", "semiconductor": "AlN", "semiconductor_face": "(0001)", "contact": "Zr3Au", "contact_structure": "relaxed from COD 1510331", "contact_space_group": "Pm-3n", "spin": "none, so any magnetic order is left out", "terminating_element": null, "segregated_element": null, "method": "Periodic cells of alternating semiconductor and contact, each with two interfaces and its own orientation of the contact, which takes the strain. The learned potential PET-MAD chose each cell's endings and arrangement. Our DFT code then relaxed all but the semiconductor's middle in r²SCAN (PAW, 480 eV). A barrier joins r²SCAN's Fermi level to the bulk's HSE06 band edges through the electrostatic potential in that middle, with spin–orbit coupling in the valence edge. It is the named face's, and the interface energy is the mean of that face's and the opposite one's. The interface energy is against the bulk semiconductor and the strained contact, whose strain energy is the learned potential's, at the chemical potentials given, which are in the middle of any range that is left free, and against the pure element for any added atoms. That with no reservoir has each cell at the potentials that favour it least, of those that the two crystals allow. A relaxation has settled once its forces are under 0.12 eV/Å and the next step promises under 0.03 eV, or once they are under 0.35 eV/Å and two steps have gained under 0.03 eV.", "check_against_measurements": {"summary": "This method failed its comparison with measurements on such contacts. Against published electron barriers of 13 contacts on GaN and AlN, it was 1.16 eV off (root mean square), though studies of n-type and p-type layers differ by more than that among themselves. Within one study, the difference between two contacts was 1.00 eV off, which is worse than the 0.42 eV of predicting none. AlGaN₂, BN, most compounds and interface energies are unchecked. That comparison came before the search was made to favour stoichiometric faces, and a rerun of most of its cases was still worse than predicting none. The calculated gaps of GaN and AlN are 3.15 and 5.61 eV, against a measured 3.43 (Liu et al., MRS Proceedings) and 6.02 (Physical Review B 82, 075208, 2010). So these values are this method's, and aren't known to be a real contact's.", "properties": {}}, "notes": ["with one cell, the barrier is that of the arrangement found, and another search could give a different one", "on this polar face the barrier is rough, as the potential's slope in the semiconductor's middle is followed in a straight line to the face", "every interface is clean and at 0 K; the search lets the outer 3 to 4 Å of each crystal mix, which for a reactive metal can take up most or all of the contact, as that may be only 11 Å thick", "the search is short and can miss the lowest arrangement, and the barriers have no image lowering or band bending", "the k-mesh is shifted to leave out the zone's centre, so states at a band's very edge aren't sampled; a negative barrier means that the Fermi level lies in the band, and its size is rough", "VASP supplied the band edges' small steps from the k-mesh to the true extrema, and the spin–orbit shift", "in choosing the cells, any more or less N than a stoichiometric face has was priced at whichever end of the semiconductor's range of chemical potentials favours it least", "the search could add or remove outer atoms, so the element that meets the contact needn't be the one that usually ends this face"], "electron_barrier_eV": 2.53, "hole_barrier_eV": 3.08, "hse06_band_gap_eV": 5.61, "interface_energy_J_per_m2": 1.59, "interface_energy_with_no_reservoir_J_per_m2": 1.59, "values_are": "means over the cells", "cells_without_a_result": 0, "barrier_standard_error_eV": 0.27, "barrier_standard_error_is": "from the 0.27 eV by which such a contact's cells usually scatter", "chemical_potentials_against_the_elements_eV": {"Al": -1.63, "N": -1.63, "Zr": -0.26, "Au": -0.77}, "cells": [{"contact_face": "(210)", "contact_strains_percent": [0.9, -2.3], "area_angstrom2": 66.8, "formula": "Al72Au10N72Zr30", "electron_barrier_eV": 2.53, "hole_barrier_eV": 3.08, "interface_energy_J_per_m2": 1.59, "rough_electron_barrier_at_the_opposite_face_eV": 2.03, "k_mesh": [6, 2, 1], "largest_force_eV_per_angstrom": 0.107, "relaxation_settled": true, "thickest_mixed_layer_angstrom": 0.0, "contact_atoms": 40, "contact_atoms_over_3.6_angstrom_from_the_semiconductors": 25, "structure_from_the_learned_potential": {"lattice_angstrom": [[0.0, 5.38, 0.0], [-12.424, 0.0, 0.0], [-3.28, -1.076, 35.12]], "species": ["Zr", "Zr", "Zr", "Zr", "Au", "Zr", "Au", "Au", "Zr", "Zr", "Zr", "Zr", "Zr", "Zr", "N", "N", "N", "N", "N", "N", "N", "N", "Al", "Al", "Al", "Al", "Al", "Al", "Al", "Al", "N", "N", "N", "N", "N", "N", "N", "N", "Al", "Al", "Al", "Al", "Al", "Al", "Al", "Al", "N", "N", "N", "N", "N", "N", "N", "N", "Al", "Al", "Al", "Al", "Al", "Al", "Al", "Al", "N", "N", "N", "N", "N", "N", "N", "N", "Al", "Al", "Al", "Al", "Al", "Al", "Al", "Al", "N", "N", "N", "N", "N", "N", "N", "N", "Al", "Al", "Al", "Al", "Al", "Al", "Al", "Al", "N", "N", "N", "N", "N", "N", "N", "N", "Al", "Al", "Al", "Al", "Al", "Al", "Al", "Al", "N", "N", "N", "N", "N", "N", "N", "N", "Al", "Al", "Al", "Al", "Al", "Al", "Al", "Al", "N", "N", "N", "N", "N", "N", "N", "N", "Al", "Al", "Al", "Al", "Al", "Al", "Al", "Al", "N", "N", "N", "N", "N", "N", "N", "N", "Al", "Al", "Al", "Al", "Al", "Al", "Al", "Al", "Au", "Zr", "Zr", "Zr", "Zr", "Zr", "Au", "Zr", "Au", "Zr", "Zr", "Zr", "Zr", "Au", "Zr", "Zr", "Au", "Zr", "Zr", "Zr", "Zr", "Au", "Zr", "Zr", "Au", "Zr"], "cartesian_positions_angstrom": [[-9.521, 2.433, -14.78], [-9.568, 5.105, -14.76], [-6.468, 1.117, -14.785], [-0.288, 1.138, -14.668], [-3.331, 1.15, -14.692], [-2.088, 3.833, -14.108], [-7.037, 3.801, -13.656], [-10.795, 1.076, -12.634], [-4.721, 2.596, -12.428], [-12.231, 3.771, -12.346], [-4.678, 5.302, -12.338], [-7.704, 0.972, -12.087], [-1.661, 1.015, -12.063], [-9.307, 3.678, -11.89], [-0.082, 5.336, -10.401], [-3.143, 0.047, -10.373], [-1.507, 2.603, -10.367], [-6.186, 0.049, -10.355], [-10.843, 2.758, -10.302], [-7.82, 2.633, -10.304], [-9.23, 5.324, -10.289], [-4.668, 2.747, -10.241], [-1.615, 4.411, -9.74], [-12.379, 1.774, -9.699], [-3.126, 1.82, -9.654], [-10.915, 4.537, -9.648], [-6.203, 1.819, -9.643], [-7.663, 4.442, -9.631], [-9.346, 1.744, -9.625], [-4.658, 4.518, -9.615], [-1.567, 4.469, -7.839], [-12.413, 1.781, -7.819], [-10.879, 4.496, -7.79], [-3.103, 1.798, -7.788], [-7.743, 4.472, -7.771], [-9.328, 1.781, -7.769], [-6.215, 1.798, -7.772], [-4.659, 4.501, -7.761], [-1.545, 2.687, -7.185], [-0.019, 5.375, -7.181], [-10.879, 2.689, -7.17], [-3.094, 0.004, -7.166], [-9.315, 5.368, -7.159], [-4.657, 2.695, -7.158], [-7.768, 2.681, -7.15], [-6.209, 0.01, -7.137], [-9.319, -0.006, -5.283], [-10.875, 2.689, -5.29], [-6.212, 5.381, -5.268], [-7.768, 2.687, -5.276], [-3.1, 5.38, -5.287], [-4.657, 2.69, -5.281], [-0.007, -0.002, -5.297], [-1.549, 2.691, -5.299], [-10.876, 4.482, -4.673], [-0.002, 1.791, -4.673], [-7.766, 4.481, -4.664], [-9.322, 1.79, -4.67], [-4.655, 4.484, -4.668], [-6.211, 1.796, -4.664], [-1.552, 4.48, -4.67], [-3.102, 1.794, -4.672], [-10.871, 4.483, -2.781], [0.0, 1.793, -2.781], [-7.765, 4.483, -2.781], [-9.318, 1.793, -2.781], [-4.659, 4.483, -2.781], [-6.212, 1.793, -2.781], [-1.553, 4.483, -2.781], [-3.106, 1.793, -2.781], [-9.318, 0.0, -2.193], [-10.871, 2.69, -2.193], [-6.212, 5.38, -2.193], [-7.765, 2.69, -2.193], [-3.106, 5.38, -2.193], [-4.659, 2.69, -2.193], [0.0, 0.0, -2.193], [-1.553, 2.69, -2.193], [-9.318, 0.0, -0.294], [-10.871, 2.69, -0.294], [-6.212, 5.38, -0.294], [-7.765, 2.69, -0.294], [-3.106, 5.38, -0.294], [-4.659, 2.69, -0.294], [0.0, 0.0, -0.294], [-1.553, 2.69, -0.294], [-10.871, 4.483, 0.294], [0.0, 1.793, 0.294], [-7.765, 4.483, 0.294], [-9.318, 1.793, 0.294], [-4.659, 4.483, 0.294], [-6.212, 1.793, 0.294], [-1.553, 4.483, 0.294], [-3.106, 1.793, 0.294], [-10.871, 4.483, 2.193], [0.0, 1.793, 2.193], [-7.765, 4.483, 2.193], [-9.318, 1.793, 2.193], [-4.659, 4.483, 2.193], [-6.212, 1.793, 2.193], [-1.553, 4.483, 2.193], [-3.106, 1.793, 2.193], [-9.318, 0.0, 2.781], [-10.871, 2.69, 2.781], [-6.212, 5.38, 2.781], [-7.765, 2.69, 2.781], [-3.106, 5.38, 2.781], [-4.659, 2.69, 2.781], [0.0, 0.0, 2.781], [-1.553, 2.69, 2.781], [-9.319, -0.001, 4.702], [-10.875, 2.69, 4.693], [-6.216, 5.378, 4.673], [-7.768, 2.689, 4.682], [-3.102, 5.377, 4.692], [-4.661, 2.687, 4.701], [0.001, 0.007, 4.704], [-1.542, 2.691, 4.693], [-10.875, 4.478, 5.268], [0.005, 1.799, 5.285], [-7.758, 4.478, 5.254], [-9.32, 1.801, 5.259], [-4.668, 4.494, 5.245], [-6.227, 1.782, 5.251], [-1.547, 4.481, 5.265], [-3.093, 1.795, 5.248], [-4.678, 4.504, 7.156], [-3.088, 1.797, 7.162], [-6.236, 1.771, 7.165], [-9.315, 1.808, 7.173], [-7.745, 4.474, 7.165], [-10.876, 4.472, 7.192], [-1.548, 4.48, 7.191], [-12.415, 1.806, 7.237], [-4.674, 2.691, 7.631], [-9.301, 0.0, 7.681], [-3.115, 5.378, 7.698], [-12.42, -0.002, 7.752], [-7.764, 2.695, 7.748], [-1.559, 2.699, 7.774], [-10.842, 2.69, 7.79], [-6.226, 5.377, 7.773], [-4.692, 2.691, 9.495], [-9.289, 5.371, 9.546], [-3.139, 5.37, 9.61], [-12.416, 0.008, 9.688], [-7.752, 2.698, 9.69], [-1.592, 2.706, 9.755], [-10.796, 2.685, 9.78], [-6.237, 5.375, 9.788], [-3.209, 1.769, 10.153], [-10.809, 4.543, 10.212], [-4.644, 4.426, 10.209], [-12.412, 1.807, 10.241], [-1.586, 4.557, 10.274], [-6.188, 1.845, 10.245], [-9.217, 1.696, 10.292], [-7.848, 4.472, 10.35], [-4.604, 2.68, 12.266], [-1.661, 2.678, 12.417], [-10.803, 2.749, 12.457], [-12.347, -0.001, 12.602], [-6.053, 5.374, 12.684], [-3.149, 0.013, 12.849], [-9.129, 0.048, 12.749], [-7.845, 2.713, 13.14], [-0.206, 2.764, 14.622], [-5.459, 2.724, 14.83], [-10.2, 4.103, 15.331], [-10.208, 1.372, 15.325], [-1.033, 0.069, 15.353], [-4.21, 0.038, 15.49], [-7.2, 0.04, 15.29], [-2.905, 2.735, 16.021], [-7.817, 2.74, 16.544], [-0.438, 2.736, 17.389], [-5.38, 4.093, 17.923], [-5.386, 1.401, 17.928], [-8.443, 0.056, 17.829], [-11.571, 0.042, 17.827], [-2.31, 0.05, 17.871], [-10.314, 2.736, 18.471], [-2.936, 2.738, 19.209], [-7.826, 2.782, 19.625]]}, "structure_relaxed_in_r2scan": {"lattice_angstrom": [[0.0, 5.38, 0.0], [-12.424, 0.0, 0.0], [-3.29, -1.118, 35.161]], "species": ["Zr", "Zr", "Zr", "Zr", "Au", "Zr", "Au", "Au", "Zr", "Zr", "Zr", "Zr", "Zr", "Zr", "N", "N", "N", "N", "N", "N", "N", "N", "Al", "Al", "Al", "Al", "Al", "Al", "Al", "Al", "N", "N", "N", "N", "N", "N", "N", "N", "Al", "Al", "Al", "Al", "Al", "Al", "Al", "Al", "N", "N", "N", "N", "N", "N", "N", "N", "Al", "Al", "Al", "Al", "Al", "Al", "Al", "Al", "N", "N", "N", "N", "N", "N", "N", "N", "Al", "Al", "Al", "Al", "Al", "Al", "Al", "Al", "N", "N", "N", "N", "N", "N", "N", "N", "Al", "Al", "Al", "Al", "Al", "Al", "Al", "Al", "N", "N", "N", "N", "N", "N", "N", "N", "Al", "Al", "Al", "Al", "Al", "Al", "Al", "Al", "N", "N", "N", "N", "N", "N", "N", "N", "Al", "Al", "Al", "Al", "Al", "Al", "Al", "Al", "N", "N", "N", "N", "N", "N", "N", "N", "Al", "Al", "Al", "Al", "Al", "Al", "Al", "Al", "N", "N", "N", "N", "N", "N", "N", "N", "Al", "Al", "Al", "Al", "Al", "Al", "Al", "Al", "Au", "Zr", "Zr", "Zr", "Zr", "Zr", "Au", "Zr", "Au", "Zr", "Zr", "Zr", "Zr", "Au", "Zr", "Zr", "Au", "Zr", "Zr", "Zr", "Zr", "Au", "Zr", "Zr", "Au", "Zr"], "cartesian_positions_angstrom": [[-9.525, 2.456, -14.83], [-9.595, 5.16, -14.776], [-6.462, 1.13, -14.752], [-0.337, 1.17, -14.694], [-3.351, 1.187, -14.727], [-2.09, 3.866, -14.103], [-7.059, 3.835, -13.691], [-10.833, 1.137, -12.657], [-4.765, 2.666, -12.415], [-12.191, 3.841, -12.354], [-4.662, 5.366, -12.334], [-7.803, 0.968, -12.085], [-1.662, 1.011, -12.079], [-9.256, 3.661, -11.911], [-0.068, 5.325, -10.356], [-3.143, 0.036, -10.338], [-1.522, 2.609, -10.319], [-6.183, 0.052, -10.291], [-10.85, 2.763, -10.246], [-7.821, 2.654, -10.257], [-9.223, 5.335, -10.234], [-4.679, 2.736, -10.203], [-1.61, 4.412, -9.741], [-12.386, 1.776, -9.713], [-3.132, 1.811, -9.668], [-10.896, 4.536, -9.646], [-6.212, 1.816, -9.641], [-7.665, 4.454, -9.618], [-9.352, 1.759, -9.622], [-4.66, 4.512, -9.616], [-1.567, 4.471, -7.811], [-12.415, 1.779, -7.796], [-10.876, 4.499, -7.758], [-3.107, 1.795, -7.766], [-7.742, 4.474, -7.733], [-9.325, 1.784, -7.738], [-6.216, 1.799, -7.742], [-4.656, 4.498, -7.737], [-1.546, 2.685, -7.2], [-0.019, 5.376, -7.188], [-10.881, 2.69, -7.182], [-3.093, 0.003, -7.175], [-9.313, 5.371, -7.162], [-4.655, 2.694, -7.167], [-7.768, 2.683, -7.153], [-6.204, 0.01, -7.144], [-9.318, -0.004, -5.266], [-10.876, 2.69, -5.278], [-6.209, 5.382, -5.256], [-7.767, 2.687, -5.26], [-3.099, 5.38, -5.275], [-4.656, 2.691, -5.269], [-0.006, -0.001, -5.284], [-1.549, 2.69, -5.29], [-10.876, 4.482, -4.683], [-0.003, 1.792, -4.684], [-7.765, 4.482, -4.674], [-9.322, 1.792, -4.679], [-4.653, 4.484, -4.678], [-6.21, 1.796, -4.673], [-1.552, 4.48, -4.682], [-3.101, 1.794, -4.684], [-10.871, 4.483, -2.781], [0.0, 1.793, -2.781], [-7.765, 4.483, -2.781], [-9.318, 1.793, -2.781], [-4.659, 4.483, -2.781], [-6.212, 1.793, -2.781], [-1.553, 4.483, -2.781], [-3.106, 1.793, -2.781], [-9.318, 0.0, -2.193], [-10.871, 2.69, -2.193], [-6.212, 5.38, -2.193], [-7.765, 2.69, -2.193], [-3.106, 5.38, -2.193], [-4.659, 2.69, -2.193], [0.0, 0.0, -2.193], [-1.553, 2.69, -2.193], [-9.318, 0.0, -0.294], [-10.871, 2.69, -0.294], [-6.212, 5.38, -0.294], [-7.765, 2.69, -0.294], [-3.106, 5.38, -0.294], [-4.659, 2.69, -0.294], [0.0, 0.0, -0.294], [-1.553, 2.69, -0.294], [-10.871, 4.483, 0.294], [0.0, 1.793, 0.294], [-7.765, 4.483, 0.294], [-9.318, 1.793, 0.294], [-4.659, 4.483, 0.294], [-6.212, 1.793, 0.294], [-1.553, 4.483, 0.294], [-3.106, 1.793, 0.294], [-10.871, 4.483, 2.193], [0.0, 1.793, 2.193], [-7.765, 4.483, 2.193], [-9.318, 1.793, 2.193], [-4.659, 4.483, 2.193], [-6.212, 1.793, 2.193], [-1.553, 4.483, 2.193], [-3.106, 1.793, 2.193], [-9.318, 0.0, 2.781], [-10.871, 2.69, 2.781], [-6.212, 5.38, 2.781], [-7.765, 2.69, 2.781], [-3.106, 5.38, 2.781], [-4.659, 2.69, 2.781], [0.0, 0.0, 2.781], [-1.553, 2.69, 2.781], [-9.32, -0.0, 4.687], [-10.873, 2.692, 4.682], [-6.216, 5.377, 4.662], [-7.769, 2.689, 4.676], [-3.102, 5.377, 4.678], [-4.66, 2.688, 4.682], [0.004, 0.008, 4.692], [-1.542, 2.692, 4.678], [-10.872, 4.479, 5.286], [0.007, 1.801, 5.298], [-7.76, 4.482, 5.269], [-9.323, 1.798, 5.277], [-4.668, 4.491, 5.257], [-6.222, 1.782, 5.261], [-1.546, 4.482, 5.274], [-3.094, 1.795, 5.257], [-4.679, 4.498, 7.149], [-3.088, 1.797, 7.146], [-6.227, 1.769, 7.153], [-9.322, 1.801, 7.175], [-7.752, 4.478, 7.163], [-10.872, 4.473, 7.193], [-1.545, 4.482, 7.176], [-12.415, 1.81, 7.222], [-4.668, 2.687, 7.673], [-9.303, -0.002, 7.741], [-3.113, 5.378, 7.72], [-12.42, 0.004, 7.78], [-7.76, 2.69, 7.76], [-1.562, 2.701, 7.799], [-10.847, 2.691, 7.833], [-6.225, 5.375, 7.807], [-4.675, 2.682, 9.517], [-9.29, 5.365, 9.602], [-3.13, 5.367, 9.596], [-12.421, 0.024, 9.681], [-7.743, 2.685, 9.649], [-1.597, 2.712, 9.734], [-10.807, 2.688, 9.791], [-6.234, 5.37, 9.776], [-3.188, 1.752, 10.213], [-10.835, 4.553, 10.292], [-4.63, 4.429, 10.235], [-12.44, 1.818, 10.302], [-1.581, 4.552, 10.31], [-6.19, 1.844, 10.279], [-9.202, 1.711, 10.322], [-7.832, 4.438, 10.373], [-4.647, 2.692, 12.294], [-1.689, 2.684, 12.531], [-10.787, 2.731, 12.488], [-12.424, -0.004, 12.676], [-6.058, 5.368, 12.71], [-3.166, 0.04, 12.933], [-9.176, 0.047, 12.807], [-7.865, 2.733, 13.276], [-0.186, 2.715, 14.678], [-5.444, 2.746, 14.873], [-10.214, 4.088, 15.375], [-10.214, 1.367, 15.369], [-1.075, 0.033, 15.405], [-4.215, 0.044, 15.569], [-7.191, 0.051, 15.366], [-2.928, 2.724, 16.082], [-7.842, 2.74, 16.603], [-0.481, 2.741, 17.441], [-5.405, 4.084, 17.959], [-5.407, 1.396, 17.958], [-8.477, 0.045, 17.89], [-11.566, 0.036, 17.896], [-2.306, 0.05, 17.948], [-10.328, 2.724, 18.447], [-2.966, 2.738, 19.234], [-7.847, 2.749, 19.71]]}}], "run_times": ["structure search with the learned potential PET-MAD, 2 runs (166 to 184 atoms): 592 to 665 s each on 16 vCPUs (Intel Xeon).", "r²SCAN relaxation in our DFT code (184 atoms): 302 s on 16 vCPUs (AMD EPYC).", "r²SCAN single point in our DFT code (184 atoms): 561 s on 16 vCPUs (AMD EPYC)."]}